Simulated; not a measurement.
{"series": "H that leaves one passivated site, to end in a nearby bond (at H120, a dangling bond on Si, backed by two Si and one O) in a stack of HfSiO₄ on Si(001), by the charge", "what_changes": "the charge", "about": "These values are gathered from the members' own records, and the series may have further members that aren't given here. A pair of members is compared in the methods that have both. The methods disagree on it if two put it in opposite orders, each by more than any stated margin, and it's otherwise too close to tell if one is within that margin. Signs are counted likewise. A percentage is null where the mean size is within the margin. Agreement between methods doesn't show that they're right.", "quantities": [{"quantity": "the reverse barrier, in eV", "methods_and_checks": [{"for": ["no added charge"], "about": "Plane-wave PAW DFT, with waves that fade out about a cutoff of 510 eV and end at 561, the one k-point (¼, ¼, ¼) and 0.01 eV of Gaussian smearing. A learned potential proposed each route, and r²SCAN and HSE06 each relaxed its ends and its elastic band, unless a member's note says otherwise. The other hybrids are single points on HSE06's path, and the other functionals on r²SCAN's. Each member has its own lowest route, so the partner atoms can differ, as well as what the series changes. A route has a start and an end. Each is this route's own local minimum, with the reactants or the products side by side, and their lowest form can lie well under it. Against 10 measured activation energies of H₂'s reaction with dangling bonds and of the H's loss, with zero-point terms, HSE06 was 0.35 eV off on average (16% of their size). That missed our marks, but beat predicting no change between like cases. The others' mean misses were: HISS 0.36 eV (17%), r²SCAN 0.39 eV (18%). At the Si and Ge of a channel, its barriers counted from H₂ in the gas were on average 0.33 eV too low (21%), and its energies to free an H atom 0.48 eV too high (18%). Some of the measured barriers count from H₂ dissolved in the oxide, which could move that first error by 0.1 eV (6%) either way. Those are all in Si, SiGe, SiC or SiO₂, and no other material's, passivant's or step's energy was checked."}, {"for": ["+1"], "about": "Plane-wave PAW DFT, with waves that fade out about a cutoff of 510 eV and end at 561, the one k-point (¼, ¼, ¼) and 0.01 eV of Gaussian smearing. A learned potential proposed each route, and r²SCAN and HSE06 each relaxed its ends and its elastic band, unless a member's note says otherwise. The other hybrids are single points on HSE06's path, and the other functionals on r²SCAN's. Each member has its own lowest route, so the partner atoms can differ, as well as what the series changes. A route has a start and an end. Each is this route's own local minimum, with the reactants or the products side by side, and their lowest form can lie well under it. Against 10 measured activation energies of H₂'s reaction with dangling bonds and of the H's loss, with zero-point terms, HSE06 was 0.35 eV off on average (16% of their size). That missed our marks, but beat predicting no change between like cases. The others' mean misses were: HISS 0.36 eV (17%), r²SCAN 0.39 eV (18%). At the Si and Ge of a channel, its barriers counted from H₂ in the gas were on average 0.33 eV too low (21%), and its energies to free an H atom 0.48 eV too high (18%). Some of the measured barriers count from H₂ dissolved in the oxide, which could move that first error by 0.1 eV (6%) either way. Those are all in Si, SiGe, SiC or SiO₂, and no other material's, passivant's or step's energy was checked. "}], "members": [{"member": "no added charge", "note": "It breaks Si1–Si9 and Si2–H235. It forms Si1–H235 and Si9–H235. In r²SCAN another route's end, with the products placed otherwise, lies 0.14 eV under this one's, so the barrier from there is that much higher.", "HSE06": 0.52, "HISS": 0.61, "r²SCAN": 0.52, "RPBE": 0.46}, {"member": "+1", "note": "It breaks Si1–Si9, Si2–H235 and Hf145–O210. It forms Si1–H235 and Si9–H235. In r²SCAN another route's end, with the products placed otherwise, lies 0.18 eV under this one's, so the barrier from there is that much higher.", "HSE06": 0.47, "HISS": 0.59, "r²SCAN": 0.45}], "agreement": {"margin": 0.05, "all methods": {"on_each_member's_sign": {"agree": 2, "disagree": 0}, "on_each_pair's_order": {"agree": 0, "disagree": 0, "too_close_to_tell": 1}}, "HISS against HSE06": {"on_each_member's_sign": {"agree": 2, "disagree": 0}, "on_each_pair's_order": {"agree": 0, "disagree": 0, "too_close_to_tell": 1}, "mean_difference": 0.105, "mean_absolute_difference_as_percent_of_the_mean_size": 21.2, "mean_absolute_difference_in_changes_between_members_as_percent_of_their_mean_size": 60.0}, "r²SCAN against HSE06": {"on_each_member's_sign": {"agree": 2, "disagree": 0}, "on_each_pair's_order": {"agree": 0, "disagree": 0, "too_close_to_tell": 1}, "mean_difference": -0.01, "mean_absolute_difference_as_percent_of_the_mean_size": 2.0, "mean_absolute_difference_in_changes_between_members_as_percent_of_their_mean_size": 40.0}}}, {"quantity": "the top's height over the separated reactants, with the site neutral, any molecule in the gas and any carrier at the band edge of Si, in eV", "methods_and_checks": [{"for": ["no added charge"], "about": "Plane-wave PAW DFT, with waves that fade out about a cutoff of 510 eV and end at 561, the one k-point (¼, ¼, ¼) and 0.01 eV of Gaussian smearing. A learned potential proposed each route, and r²SCAN and HSE06 each relaxed its ends and its elastic band, unless a member's note says otherwise. The other hybrids are single points on HSE06's path, and the other functionals on r²SCAN's. Each member has its own lowest route, so the partner atoms can differ, as well as what the series changes. A route has a start and an end. Each is this route's own local minimum, with the reactants or the products side by side, and their lowest form can lie well under it. Against 10 measured activation energies of H₂'s reaction with dangling bonds and of the H's loss, with zero-point terms, HSE06 was 0.35 eV off on average (16% of their size). That missed our marks, but beat predicting no change between like cases. The others' mean misses were: HISS 0.36 eV (17%), r²SCAN 0.39 eV (18%). At the Si and Ge of a channel, its barriers counted from H₂ in the gas were on average 0.33 eV too low (21%), and its energies to free an H atom 0.48 eV too high (18%). Some of the measured barriers count from H₂ dissolved in the oxide, which could move that first error by 0.1 eV (6%) either way. Those are all in Si, SiGe, SiC or SiO₂, and no other material's, passivant's or step's energy was checked."}, {"for": ["+1"], "about": "Plane-wave PAW DFT, with waves that fade out about a cutoff of 510 eV and end at 561, the one k-point (¼, ¼, ¼) and 0.01 eV of Gaussian smearing. A learned potential proposed each route, and r²SCAN and HSE06 each relaxed its ends and its elastic band, unless a member's note says otherwise. The other hybrids are single points on HSE06's path, and the other functionals on r²SCAN's. Each member has its own lowest route, so the partner atoms can differ, as well as what the series changes. A route has a start and an end. Each is this route's own local minimum, with the reactants or the products side by side, and their lowest form can lie well under it. Against 10 measured activation energies of H₂'s reaction with dangling bonds and of the H's loss, with zero-point terms, HSE06 was 0.35 eV off on average (16% of their size). That missed our marks, but beat predicting no change between like cases. The others' mean misses were: HISS 0.36 eV (17%), r²SCAN 0.39 eV (18%). At the Si and Ge of a channel, its barriers counted from H₂ in the gas were on average 0.33 eV too low (21%), and its energies to free an H atom 0.48 eV too high (18%). Some of the measured barriers count from H₂ dissolved in the oxide, which could move that first error by 0.1 eV (6%) either way. Those are all in Si, SiGe, SiC or SiO₂, and no other material's, passivant's or step's energy was checked. "}], "members": [{"member": "no added charge", "note": "It breaks Si1–Si9 and Si2–H235. It forms Si1–H235 and Si9–H235. In r²SCAN another route's end, with the products placed otherwise, lies 0.14 eV under this one's, so the barrier from there is that much higher.", "HSE06": 2.75, "HISS": 3.01, "r²SCAN": 2.68, "RPBE": 2.54}, {"member": "+1", "note": "It breaks Si1–Si9, Si2–H235 and Hf145–O210. It forms Si1–H235 and Si9–H235. In r²SCAN another route's end, with the products placed otherwise, lies 0.18 eV under this one's, so the barrier from there is that much higher.", "HSE06": 2.28, "HISS": 2.3, "r²SCAN": 2.39}], "agreement": {"margin": 0.05, "all methods": {"on_each_member's_sign": {"agree": 2, "disagree": 0}, "on_each_pair's_order": {"agree": 1, "disagree": 0}}, "HISS against HSE06": {"on_each_member's_sign": {"agree": 2, "disagree": 0}, "on_each_pair's_order": {"agree": 1, "disagree": 0}, "mean_difference": 0.14, "mean_absolute_difference_as_percent_of_the_mean_size": 5.6, "mean_absolute_difference_in_changes_between_members_as_percent_of_their_mean_size": 51.1}, "r²SCAN against HSE06": {"on_each_member's_sign": {"agree": 2, "disagree": 0}, "on_each_pair's_order": {"agree": 1, "disagree": 0}, "mean_difference": 0.02, "mean_absolute_difference_as_percent_of_the_mean_size": 3.6, "mean_absolute_difference_in_changes_between_members_as_percent_of_their_mean_size": 38.3}}}]}